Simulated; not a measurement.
{"formula": "YScAs2", "space_group": "P4/mmm", "property": "orbital make-up of the electronic states", "method": {"name": "r²SCAN, with Löwdin's projections of the states", "program": "our DFT code", "known_error": "In our tests on 61 crystals, our DFT code and VASP agreed within 0.05 eV on a centre and 1 point on a share nine times in ten, but another choice of orbitals often changes a share by 10 to 60% of itself, and typically moves a centre by 0.1 eV, or by 0.3 for an early metal's d and 0.7 for a metal's p."}, "notes": ["Our DFT code projects the states on free atoms' orbitals, made orthogonal by Löwdin's method, and our own script averages over energy, so counts and shares are approximate.", "A shell's centre is the mean energy of the middle 80% of its filled states, over all its element's atoms, and its marks are the means around their 10% and 90% points. Its count includes its share of the bonds, so a formally empty shell has one too.", "Energies are from the Fermi level, and states are counted down to −17 eV. A shell may have gaps between its marks, so its centre is a mean and needn't be a level. Weight in a distant band can pull a mark far out, and the centre too.", "Densities of states are of both spins, and are converged to about 5%, except beside narrow peaks and in dips. Those at the Fermi level are averaged over about 0.1 eV, so beside a steep edge they take in its tail.", "The rest of the states lies in shells that aren't named, such as most elements' outer s, or in no orbital, as between the atoms. Most metals' empty p shells aren't projected on, so their neighbours' counts and shares take in part of that weight.", "The d shells of Y and Sc are wide enough to take in part of the neighbours' states, so their weight in the filled states and at the Fermi level can be too high."], "values": {"filled_shells": {"Y 4d": {"electrons_per_atom": 2.0, "centre_eV": null, "lower_mark_eV": null, "upper_mark_eV": -1.3}, "Sc 3d": {"electrons_per_atom": 1.7, "centre_eV": -2.26, "lower_mark_eV": null, "upper_mark_eV": -1.2}, "As 4s": {"electrons_per_atom": 1.6, "centre_eV": -10.5, "lower_mark_eV": -11.0, "upper_mark_eV": -9.8}, "As 4p": {"electrons_per_atom": 4.0, "centre_eV": -2.42, "lower_mark_eV": -3.8, "upper_mark_eV": -1.2}}, "states_at_the_fermi_level_per_eV_per_atom": 0.086, "mean_states_per_eV_per_atom_in_ranges_from_the_fermi_level": {"−1.5 to 0 eV": 0.32, "−0.3 to 0 eV": 0.075, "0 to 0.3 eV": 0.097, "0 to 1.5 eV": 0.27}, "shares_at_the_fermi_level_percent": {"As 4p": 38, "Sc 3d": 33, "Y 4d": 26, "the rest": 3}, "states_at_the_fermi_level_per_eV_per_atom_of_its_element": {"Y 4d": 0.091, "Sc 3d": 0.11, "As 4s": 0.0, "As 4p": 0.066}}, "structure": {"cell": {"a": 4.009, "c": 5.663}, "sites": [["Y", "1a", 0, 0, 0], ["Sc", "1d", 0.5, 0.5, 0.5], ["As", "1b", 0, 0, 0.5], ["As", "1c", 0.5, 0.5, 0]], "relaxed_in": "r²SCAN", "starting_structure": "a calculated one from the Alexandria database"}, "ground_state": {"method": "r²SCAN", "program": "our DFT code", "energy_above_hull_meV_per_atom": 48, "magnetic_order": "none"}, "notes_on_the_results": {"notes": ["Part of Y 4d lies far down, among the s bands, which pull its lower mark down to −9.7 eV, and can pull its centre too, which comes out at −3.12 eV, so neither is given as a value.", "Part of Sc 3d lies far down, among the s bands, which pull its lower mark down to −6.6 eV, so that isn't given as a value.", "Within 1.5 eV of the Fermi level the density of states, per eV and atom and averaged over about 0.1 eV, is highest (0.86) at the lower end of that range. Within 1.5 eV of the Fermi level it is lowest (0.073) at −0.10 eV."]}, "run_times": {"this_property": ["Our DFT code, r²SCAN single point with density of states (4 atoms, 567 k-points, 3,072-point k-mesh for the density of states): 30 s on 4 vCPUs (Intel Xeon)."]}}